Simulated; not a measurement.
{"formula": "Bi2MnSe4", "space_group": "C2/m", "property": "phonon spectrum", "method": {"name": "harmonic phonons by finite displacements in r²SCAN+rVV10", "program": "The DFT code for the forces and phonopy 4.13 for the interpolation, with our own scripts for the force constants and sums", "known_error": "In our tests of r²SCAN on magnetic insulators, mostly with a U, the highest optical frequency at Γ, without any longitudinal shift, was typically 1% from the measured one and at worst 35% (17 crystals), and the entropy, which lacks the spins' part, up to 22% too low (4)."}, "notes": ["The force constants are from frozen waves at 8 distinct wavevectors, on a superlattice that is at least 8 Å across.", "Its magnetic state has less symmetry than its space group, as has any distortion that comes with it, which can split modes, and where it makes two kinds of one named point, the softer is listed.", "The LO–TO splitting is from Born charges and ε∞ found by perturbation theory with PBEsol+U, on the crystal as relaxed in PBEsol+U, with a U of 3.9 eV on Mn, so the longitudinal modes and the highest frequency are less sure than the rest.", "The optical frequencies at Γ are without the shift of the longitudinal modes.", "The sums over the modes are given whether or not the crystal survives to each temperature, and leave out anharmonicity, thermal expansion and the spins' part.", "An instability between the calculated wavevectors could be missed, as could a weak one to a uniform strain.", "The Debye temperature is that of a Debye spectrum with the same mean frequency, and can lie far from the usual one, which rests on the sound waves.", "Wavevectors q are in the reciprocal axes of the conventional cell.", "The vibrations are calculated without spin–orbit coupling, which can shift them with such heavy atoms.", "The remaining notes are on the crystal's structure and ground state.", "Without spin–orbit coupling, the gap in r²SCAN+rVV10 of a compound of Pb, Bi or Po can be far wider than the real one, as it is in PbTe and Bi₂Te₃.", "With spin–orbit coupling a gap in r²SCAN+rVV10 is usually too narrow, so it needn't be nearer the real one than the gap without.", "r²SCAN+rVV10 can choose the wrong magnetic order, or give one to a crystal that really has none."], "caution": "Some of these results are doubtful; see the notes after them.", "values": {"has_imaginary_modes": null, "highest_frequency_cm-1": 225, "optical_frequencies_at_gamma_cm-1": [12, 31, 33, 46, 47, 47, 62, 71, 71, 71, 75, 77, 78, 92, 98, 100, 108, 109, 111, 118, 119, 127, 135, 136, 138, 139, 141, 149, 149, 156, 158, 160, 164, 172, 172, 176, 180, 192, 219], "highest_longitudinal_frequency_at_gamma_cm-1": 225, "frequencies_at_zone_boundary_cm-1": {"q = (0, 0, 1/2)": [8, 9, 20, 21, 27, 32, 33, 47, 59, 59, 67, 71, 74, 74, 79, 87, 92, 100, 101, 108, 110, 112, 117, 118, 129, 135, 135, 138, 139, 142, 149, 156, 157, 157, 163, 170, 171, 171, 180, 187, 197, 225], "q = (1, 0, 1/2)": [29, 30, 31, 32, 39, 40, 40, 45, 54, 54, 64, 72, 77, 81, 85, 86, 88, 99, 105, 108, 118, 119, 124, 124, 126, 130, 133, 135, 138, 139, 141, 146, 157, 158, 165, 167, 172, 180, 187, 187, 194, 220], "q = (1, 0, 0)": [30, 30, 31, 34, 35, 40, 41, 45, 56, 60, 64, 71, 77, 81, 82, 84, 91, 97, 103, 109, 118, 118, 120, 126, 128, 130, 132, 135, 136, 138, 146, 149, 151, 158, 164, 168, 176, 180, 184, 190, 191, 222], "q = (1/2, 1/2, 1/2)": [41, 43, 46, 48, 50, 50, 56, 58, 59, 62, 75, 78, 82, 83, 91, 97, 101, 103, 108, 111, 114, 116, 118, 121, 129, 132, 137, 139, 143, 144, 151, 153, 154, 156, 156, 161, 163, 165, 173, 174, 180, 215], "q = (1/2, 1/2, 0)": [41, 42, 46, 47, 50, 51, 54, 59, 61, 62, 74, 79, 80, 85, 90, 98, 100, 101, 108, 114, 114, 116, 118, 125, 127, 134, 137, 139, 141, 146, 149, 151, 152, 157, 158, 158, 164, 167, 173, 176, 179, 215]}, "dispersion_cm-1": {"(ζ, 0, 0)": {"ζ = 0": [0, 0, 0, 12, 31, 33, 47, 47, 47, 62, 71, 71, 71, 75, 78, 82, 92, 98, 100, 109, 111, 117, 119, 127, 135, 135, 138, 139, 141, 143, 149, 153, 156, 158, 164, 172, 172, 175, 180, 181, 194, 219], "ζ = 1/2*": [21, 23, 27, 31, 32, 35, 43, 46, 50, 53, 66, 69, 72, 77, 81, 90, 95, 95, 101, 112, 114, 118, 122, 125, 128, 135, 136, 138, 140, 140, 147, 147, 157, 158, 161, 169, 171, 179, 181, 187, 195, 220], "ζ = 1": [30, 30, 31, 34, 35, 40, 41, 45, 56, 60, 64, 71, 77, 81, 82, 84, 91, 97, 103, 109, 118, 118, 120, 126, 128, 130, 132, 135, 136, 138, 146, 149, 151, 158, 164, 168, 176, 180, 184, 190, 191, 222]}, "(0, ζ, 0)": {"ζ = 0": [0, 0, 0, 16, 31, 33, 46, 47, 47, 62, 71, 71, 73, 77, 78, 84, 92, 98, 107, 108, 109, 119, 119, 127, 135, 136, 138, 139, 141, 149, 149, 156, 158, 160, 164, 172, 172, 174, 176, 181, 192, 219], "ζ = 1/2*": [40, 42, 45, 49, 50, 53, 54, 57, 64, 68, 71, 75, 76, 82, 90, 99, 102, 103, 109, 113, 116, 118, 120, 125, 128, 129, 135, 137, 144, 145, 146, 149, 152, 154, 159, 162, 165, 168, 173, 174, 180, 216], "ζ = 1": [30, 30, 31, 34, 35, 40, 41, 45, 56, 60, 64, 71, 77, 81, 82, 84, 91, 97, 103, 109, 118, 118, 120, 126, 128, 130, 132, 135, 136, 138, 146, 149, 151, 158, 164, 168, 176, 180, 184, 190, 191, 222]}, "(0, 0, ζ)": {"ζ = 0": [0, 0, 0, 12, 33, 34, 47, 47, 47, 62, 71, 71, 72, 75, 78, 89, 92, 98, 100, 108, 109, 111, 119, 119, 128, 135, 136, 138, 139, 141, 149, 156, 156, 158, 164, 164, 172, 173, 181, 185, 196, 224], "ζ = 1/4*": [5, 11, 11, 16, 30, 33, 41, 47, 51, 65, 67, 71, 73, 75, 78, 88, 92, 99, 100, 109, 109, 112, 118, 119, 128, 135, 135, 138, 139, 141, 149, 156, 156, 158, 163, 167, 171, 173, 180, 186, 197, 225], "ζ = 1/2": [8, 9, 20, 21, 27, 32, 33, 47, 59, 59, 67, 71, 74, 74, 79, 87, 92, 100, 101, 108, 110, 112, 117, 118, 129, 135, 135, 138, 139, 142, 149, 156, 157, 157, 163, 170, 171, 171, 180, 187, 197, 225]}}, "density_of_states": {"bin_width_cm-1": 20, "percent_of_modes": [1, 6, 14, 11, 8, 13, 15, 15, 12, 3, 2, 0]}, "mean_frequency_cm-1": 112, "mean_frequency_by_element_cm-1": {"Bi": 74, "Mn": 127, "Se": 127}, "debye_temperature_of_the_mean_frequency_K": 215, "widest_gap_cm-1": 18, "branch_groups": [{"branches": 41, "range_cm-1": [0, 197], "kinetic_energy_percent": {"Se": 58, "Bi": 29, "Mn": 13}}, {"branches": 1, "range_cm-1": [215, 225], "kinetic_energy_percent": {"Mn": 66, "Se": 33}}], "zero_point_energy_meV_per_atom": 20.8, "vibrational_free_energy_meV_per_atom": {"50 K": 19, "100 K": 12, "200 K": -16, "298 K": -56, "600 K": -222, "1000 K": -503}, "vibrational_entropy_J_per_K_mol_atoms": {"50 K": 7.7, "100 K": 18.9, "200 K": 34.1, "298 K": 43.7, "600 K": 60.9, "1000 K": 73.5}, "isochoric_heat_capacity_J_per_K_mol_atoms": {"50 K": 12.0, "100 K": 19.8, "200 K": 23.4, "298 K": 24.2, "600 K": 24.8, "1000 K": 24.9}, "isochoric_specific_heat_at_298_K_J_per_g_K": 0.215, "mean_on_site_force_constant_N_per_m": {"Bi": 91, "Mn": 60, "Se": 82}, "rms_displacement_along_one_axis_at_298_K_Å": null, "rms_displacement_along_one_axis_at_0_K_Å": null, "rms_displacement_by_axis_at_298_K_Å": null}, "structure": {"cell": {"a": 13.221, "b": 4.057, "c": 15.274, "beta": 115.54}, "sites": [["Bi", "4i", 0.2201, 0, 0.3714], ["Bi", "4i", 0.3518, 0, 0.1398], ["Mn", "2a", 0, 0, 0], ["Mn", "2c", 0, 0, 0.5], ["Se", "4i", 0.0144, 0, 0.1747], ["Se", "4i", 0.1663, 0, 0.6797], ["Se", "4i", 0.3425, 0, 0.9561], ["Se", "4i", 0.4015, 0, 0.557]], "relaxed_in": "r²SCAN+rVV10", "starting_structure": "a calculated one from the Materials Project"}, "ground_state": {"method": "r²SCAN+rVV10", "program": "dft", "energy_above_hull_meV_per_atom": 1, "magnetic_order": "antiferromagnetic"}, "notes_on_the_results": {"notes": ["No mode is imaginary at the wavevectors that were calculated. Between them the interpolation dips to 9i cm⁻¹ in a few modes, which is probably its own error.", "The zone's boundary is listed only where a wave doubles the cell. The softest mode there has 60% of its kinetic energy on Bi and 34% on Se, and moves the atoms mostly along b. Bi moves furthest.", "The displacements are unsettled and may be far off, and the sums at 50 to 200 K are less sure than the rest, since they rest on the longest waves, which the interpolation makes too soft.", "A mode at Γ or on the zone's boundary is too soft, beside the calculation's noise, to be sure of its frequency or that it's real.", "The forces are those of its calculated antiferromagnetic order at 0 K.", "The dispersion's lines are in the reciprocal axes of the conventional cell, and run from Γ up to the wave that doubles the primitive cell. A point with * is interpolated, which is least sure for the lowest branches, and can make a real mode imaginary. At ζ = 0 the longitudinal modes have their shift for that direction. On a superlattice under 10 Å across, a low mode with * can be off by half or more, as one was in our test of HfVGe. The moments make some equivalent directions unlike. Each line is only one of those, and its indices don't say which. Here the interpolation may well make the lowest modes too soft.", "The remaining notes are on the crystal's structure and ground state.", "The ground state's band edges weren't searched for again with spin–orbit coupling, so its gap with that may be too wide."]}, "run_times": {"this_property": ["r²SCAN+rVV10 single point, 205 runs (spin-polarised): from 2.0 min (28 atoms, 48 k-points) to 7.9 min (56 atoms, 24 k-points) on 16 vCPUs, summing to 14 h.", "PBEsol+U single point, 2 runs (28 atoms, spin-polarised): 14 s (18 k-points) and 34 s (72 k-points) on 16 vCPUs (AMD EPYC).", "PBEsol+U relaxation (28 atoms, 18 k-points, spin-polarised, 6 steps): 28 s on 16 vCPUs (AMD EPYC).", "PBEsol+U single point with band energies, 4 runs (28 atoms, 72 k-points, spin-polarised): from 46 s (bands at 15 k-points) to 2.4 min (bands at 112 k-points) on 16 vCPUs (AMD EPYC), summing to 5.5 min.", "PBEsol+U DFPT permittivity and Born charges with their ground state (28 atoms, 40 k-points, spin-polarised): 36 min on 32 vCPUs (AMD EPYC).", "phonopy, phonon spectrum and thermal properties from given force constants (14 atoms): 4 s on 4 vCPUs (AMD EPYC).", "phonopy, phonon density of states from given force constants (14 atoms): 3 s on 4 vCPUs (AMD EPYC).", "phonopy, phonon dispersion from given force constants (14 atoms): 1 s on 4 vCPUs (AMD EPYC).", "Together these used 249 vCPU-hours."]}}